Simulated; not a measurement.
{"formula": "Cu4HfSe4", "space_group": "I-42m", "property": "Bader charges", "method": {"name": "r²SCAN, with Bader's analysis of the density", "program": "our DFT code", "known_error": "In our tests on over 100 crystals, our DFT code's and VASP's mean charges of an element differed by 0.01 e in the median, and by about 0.3 e at most, in perchlorates, where our DFT code's match a calculation with all the electrons."}, "notes": ["Sites are numbered by element in the order of the structure's list, and are given only where an element's atoms differ by 0.05 e or more.", "A Bader charge is not an oxidation state: in a salt it's usually smaller, and in an alloy it also counts how the atoms share the space.", "Our own script averages the atoms' charges, and gives any maximum of the density on a bond between two like atoms of a non-metal or metalloid to those atoms.", "The values leave out spin–orbit coupling.", "The remaining notes are on the crystal's structure and ground state.", "r²SCAN puts Cu's and Ag's filled d levels too high, so such a compound's gap is typically 0.6 to 1.1 eV too narrow, and can close."], "values": {"mean_charges_e": {"Cu": 0.35, "Hf": 1.81, "Se": -0.8}, "charges_of_unlike_sites_e": {"Cu1": 0.3, "Cu2": 0.39}, "mean_basin_volumes_Å3": {"Cu": 15.3, "Hf": 13.8, "Se": 27.8}}, "structure": {"cell": {"a": 5.704, "c": 11.436}, "sites": [["Cu", "4c", 0, 0.5, 0], ["Cu", "4e", 0, 0, 0.2449], ["Hf", "2a", 0, 0, 0], ["Se", "8i", 0.2446, 0.2446, 0.3729]], "relaxed_in": "r²SCAN", "starting_structure": "a calculated one from the Alexandria database"}, "ground_state": {"method": "r²SCAN", "program": "our DFT code", "energy_above_hull_meV_per_atom": 48, "magnetic_order": "none"}, "run_times": {"this_property": ["Our DFT code, r²SCAN single point with Bader charges (9 atoms, 200 k-points): 22 s on 4 vCPUs (AMD EPYC)."]}}